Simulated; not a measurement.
{"formula": "UCo5", "space_group": "R-3m", "property": "magnetic ground state among collinear orders", "method": {"name": "r²SCAN", "program": "dft", "known_error": "On compounds of Ce, Yb and the actinides in our tests, it told rightly whether a magnet has a net moment or is an antiferromagnet in 29 of 41, and gave moments to 30 of 43 that have no magnetic order. Its competing phases and elements may have used any of our builds. Put on one zero, their energies agreed within 0.13 meV per atom in nine of ten, but about one magnetic run in fifty ended in another state."}, "notes": ["The moments are spins alone, and a site's is that within a sphere whose radius is about 0.4 of its atom's shortest bond.", "A label such as U1 counts that element's sites, in the structure's order.", "The values with spin–orbit coupling rest on a further run, with no atom moved and the spins started along c. All the others leave it out. A small change in an actinide's spin doesn't show that the coupling matters little.", "Moments that are too large can reverse the polarisation's sign, as they do in iron.", "r²SCAN puts the magnetic metals Cr, Fe and Co too low in energy beside many of their compounds, so one that has been made can seem unstable, most of all where that element is among its competing phases.", "A partly filled 5f shell has several states in r²SCAN, and a calculation can end in one that is up to 0.1 eV per atom above the lowest, with another gap and another ranking of the magnetic orders. In our tests, r²SCAN's volumes for metals with moments on uranium ran from 4% too small to 7% too large.", "The moments on uranium are the spins alone, without the orbital moment, which opposes the spin and is usually as large or larger. The real moments on uranium, and their order, may be quite different, and in many such metals they vanish.", "In our tests r²SCAN made most magnetic metals' net moments too large, a few by over half. A weak moment can be several times too large, and even a large one may not be real.", "DFT can miss strong correlation in the 5f bands of uranium, so the real states at the Fermi level may be quite different."], "caution": "Some of these results are doubtful; see the notes after them.", "values": {"magnetic_order": "ferrimagnetic", "kind_of_order_is_decided_in_this_method": true, "net_moment_μB_per_formula_unit": 4.91, "magnetisation_T": 0.73, "site_moments_μB": {"U1": -2.15, "U2": -1.99, "Co1": 1.56, "Co2": 1.43, "Co3": 1.94, "Co4": 1.72, "Co5": 1.65}, "spin_polarisation_at_fermi_level_percent": -60, "with_spin_orbit": {"sizes_of_spin_moments_μB": {"U": {"from": 1.82, "to": 1.99}, "Co": {"from": 1.41, "to": 1.92}}, "net_spin_moment_μB_per_formula_unit": 5.03}, "without_it_on_the_same_k_points": {"sizes_of_spin_moments_μB": {"U": {"from": 1.99, "to": 2.16}, "Co": {"from": 1.43, "to": 1.93}}, "net_spin_moment_μB_per_formula_unit": 4.86}, "list_of_orders": [{"order": "the ground state's order (spins opposed in none of the Co1–Co5 pairs at 2.46 Å, none of the Co2–Co5 pairs at 2.46 Å, none of the Co3–Co3 pairs at 2.50 Å, all of the Co2–U1 pairs at 2.74 Å, all of the Co4–U2 pairs at 2.76 Å and none of the U1–U2 pairs at 3.66 Å)", "energy_meV_per_magnetic_atom": 0}, {"order": "spins opposed in half of the Co1–Co5 pairs at 2.46 Å, half of the Co2–Co5 pairs at 2.46 Å, none of the Co3–Co3 pairs at 2.50 Å, all of the Co2–U1 pairs at 2.74 Å, all of the Co4–U2 pairs at 2.76 Å and none of the U1–U2 pairs at 3.66 Å", "energy_meV_per_magnetic_atom": 41}, {"order": "spins opposed in none of the Co1–Co5 pairs at 2.46 Å, none of the Co2–Co5 pairs at 2.46 Å, all of the Co3–Co3 pairs at 2.50 Å, all of the Co2–U1 pairs at 2.74 Å, all of the Co4–U2 pairs at 2.76 Å and none of the U1–U2 pairs at 3.66 Å", "energy_meV_per_magnetic_atom": 41}]}, "structure": {"cell": {"a": 4.747, "c": 36.324}, "sites": [["U", "3a", 0, 0, 0], ["U", "6c", 0, 0, 0.1006], ["Co", "6c", 0, 0, 0.2207], ["Co", "6c", 0, 0, 0.3337], ["Co", "6c", 0, 0, 0.4656], ["Co", "9d", 0.5, 0, 0.5], ["Co", "18h", 0.1647, 0.8353, 0.3902]], "relaxed_in": "r²SCAN", "starting_structure": "a calculated one from the Materials Project"}, "ground_state": {"method": "r²SCAN", "program": "dft", "energy_above_hull_meV_per_atom": 35}, "notes_on_the_results": {"notes": ["By their coarse meshes of k-points, the list's energies can be several meV off.", "The polarisation is averaged over about 0.1 eV, and is negative since it favours the minority spin.", "In a separate calculation of its elastic constants at 0 K, a strain lowered the structure's energy, so it came out mechanically unstable. These values are for it undistorted.", "Learned potentials relaxed some other structures of this formula and put them higher, and DFT didn't calculate them, so one may still be lower.", "Spins are parallel out to 2.68 Å, and opposed in all of the Co2–U1 pairs at 2.74 Å and in all of the Co4–U2 pairs at 2.76 Å.", "This is the lowest state found from 89 collinear starts. The list's distances and energies, per U or Co atom, are from rougher runs with fewer k-points, on the structure relaxed from parallel spins. Some spins of a parallel start turned over by themselves, so there is no relaxed parallel state to compare with. The list leaves out further states, from +56 up."]}}